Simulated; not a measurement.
{"formula": "BaZn2Si2O7", "space_group": "Cmcm", "property": "electric field gradients and quadrupole couplings", "method": {"name": "r²SCAN", "program": "dft", "known_error": "In our tests on 74 crystals, 83 quadrupole couplings of various elements lay typically 10% from the measured ones, and within 25% four times in five, though small ones can be far off."}, "notes": ["The gradients are for atoms at rest. Vzz is the tensor's principal value of largest size. A coupling is the size of eQVzz/h, for the isotope's tabulated quadrupole moment Q (Stone, IAEA, INDC(NDS)-0833, 2021). A site's number counts its element's sites in the structure's order.", "The remaining notes are on the crystal's structure and ground state.", "The gap in r²SCAN is typically 20 to 30% too narrow, by our tests."], "caution": "Some of these results are doubtful; see the notes after them.", "values": {"sites": {"Ba": {"Vzz_1e21_V_per_m2": 15.4, "asymmetry": 0.27, "isotope": "137Ba", "quadrupole_coupling_size_MHz": 87.7, "highest_NQR_line_MHz": 44.4}, "Zn": {"Vzz_1e21_V_per_m2": 1.17, "asymmetry": 0.84, "Vzz_axis": "at 79° to its shortest bond (to O)", "isotope": "67Zn", "quadrupole_coupling_size_MHz": 3.45, "highest_NQR_line_MHz": 0.937}, "Si": {"Vzz_1e21_V_per_m2": 3.11, "asymmetry": 0.59}, "O1": {"Vzz_1e21_V_per_m2": 6.9, "asymmetry": 0.24, "isotope": "17O", "quadrupole_coupling_size_MHz": 4.27, "highest_NQR_line_MHz": 1.27}, "O2": {"Vzz_1e21_V_per_m2": -5.13, "asymmetry": 0.35, "isotope": "17O", "quadrupole_coupling_size_MHz": 3.17, "highest_NQR_line_MHz": 0.93}, "O3": {"Vzz_1e21_V_per_m2": 5.49, "asymmetry": 0.59, "isotope": "17O", "quadrupole_coupling_size_MHz": 3.4, "highest_NQR_line_MHz": 0.962}}}, "structure": {"cell": {"a": 12.962, "b": 7.843, "c": 6.621}, "sites": [["Ba", "4c", 0, 0.2331, 0.25], ["Zn", "8e", 0.2747, 0, 0], ["Si", "8g", 0.1188, 0.796, 0.25], ["O", "4c", 0, 0.8807, 0.25], ["O", "8g", 0.1928, 0.9662, 0.25], ["O", "16h", 0.1318, 0.3104, 0.5444]], "relaxed_in": "r²SCAN", "starting_structure": "a calculated one from the Materials Project"}, "ground_state": {"method": "r²SCAN", "program": "dft", "energy_above_hull_meV_per_atom": 0, "magnetic_order": "none"}, "notes_on_the_results": {"notes": ["Where the asymmetry is near 1, Vzz's sign and axis say little."]}, "run_times": {"this_property": ["r²SCAN single point with electric field gradients (24 atoms, 120 k-points): 9 s on 16 vCPUs (AMD EPYC)."]}}